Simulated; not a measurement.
{"formula": "K2Ni3PdF12", "space_group": "R-3m", "property": "a calculation that gave no result", "of": {"calculation": "magnetocrystalline anisotropy", "settings": {"functional": "r2SCAN", "self-consistent": false}}, "method": {"name": "magnetocrystalline anisotropy, for the crystal as relaxed in r²SCAN+U (U = 2.4 eV on Ni)", "program": "dft"}, "notes": ["The remaining notes are on the crystal's structure and ground state.", "In our tests on five chlorides and bromides, the gap in r²SCAN with a U was up to 1.5 eV too narrow. We have tested no fluoride, whose gap may be several eV too narrow.", "r²SCAN+U can choose the wrong magnetic order, or give one to a crystal that really has none."], "caution": "The crystal's structure or ground state is in some doubt; see the notes after the results.", "structure": {"cell": {"a": 7.158, "c": 18.211}, "sites": [["K", "6c", 0, 0, 0.4032], ["Ni", "9d", 0.5, 0, 0.5], ["Pd", "3a", 0, 0, 0], ["F", "18h", 0.1305, 0.8695, 0.9429], ["F", "18h", 0.1357, 0.8643, 0.1923]], "relaxed_in": "r²SCAN+U (U = 2.4 eV on Ni)", "starting_structure": "a calculated one from the Alexandria database"}, "ground_state": {"method": "r²SCAN+U", "program": "dft", "energy_above_hull_meV_per_atom": 75, "magnetic_order": "ferrimagnetic", "kind_of_order_is_decided_in_this_method": false}, "notes_on_the_results": {"notes": ["The anisotropy is not settled, since the spins' response to spin–orbit coupling comes out unstable. An unstable response may be the method's fault, or the calculated collinear order may be no minimum.", "The remaining notes are on the crystal's structure and ground state.", "The magnetic order is undecided, since the lowest states are too close to rank with confidence."]}, "run_times": {"this_calculation": ["r²SCAN single point with force-theorem magnetic anisotropy, stopped by an error, 3 runs (18 atoms, 4×4×4 k-mesh, spin-polarised): 49 to 98 s each on 16 vCPUs (Intel Xeon), summing to 3.4 min."]}}